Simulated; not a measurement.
{"formula": "C14H14Br2N4Pb", "space_group": "P2/c", "property": "band gap under pressure", "method": {"name": "r²SCAN+rVV10, from cells of slightly less and more volume with the shape and atoms relaxed, at 0 K", "program": "dft", "known_error": "In our tests of r²SCAN on nine mostly stiff crystals without moments, the gap's dE/d ln V was on average 1.0 eV from the measured one and its dE/dP 7 meV per GPa, though a soft crystal's error per GPa can be many times that."}, "notes": ["Its molecules, chains or layers are only weakly bound to one another, so the modulus, and any slope per GPa, is rough.", "The slopes leave out spin–orbit coupling, which can change them.", "The remaining notes are on the crystal's structure and ground state.", "Without spin–orbit coupling, the gap in r²SCAN+rVV10 of a halide of Tl or Pb is typically about 10% too narrow."], "caution": "Some of these results are doubtful; see the notes after them.", "values": {"gap_slope_with_pressure_meV_per_GPa": -204, "gap_slope_with_log_volume_eV": 1.82, "least_direct_gap_slope_with_log_volume_eV": 1.95, "hydrostatic_bulk_modulus_GPa": 8.9}, "structure": {"cell": {"a": 15.198, "b": 4.114, "c": 16.477, "beta": 117.26}, "sites": [["Pb", "2e", 0, 0.1483, 0.25], ["C", "4g", 0.1302, 0.0537, 0.9847], ["C", "4g", 0.2045, 0.0971, 0.0731], ["C", "4g", 0.2341, 0.2295, 0.4441], ["C", "4g", 0.2982, 0.0321, 0.5978], ["C", "4g", 0.3124, 0.1982, 0.5304], ["C", "4g", 0.3584, 0.1725, 0.2616], ["C", "4g", 0.3786, -0.0055, 0.6914], ["N", "4g", 0.144, 0.1066, 0.421], ["N", "4g", 0.4634, 0.1143, 0.707], ["H", "4g", 0.0567, 0.1532, 0.9636], ["H", "4g", 0.1879, 0.2305, 0.1211], ["H", "4g", 0.2423, 0.3597, 0.3905], ["H", "4g", 0.294, 0.0633, 0.2641], ["H", "4g", 0.3839, 0.3024, 0.5465], ["H", "4g", 0.3403, 0.4286, 0.2444], ["H", "4g", 0.4227, -0.1572, 0.8283], ["Br", "4g", 0.1166, 0.3496, 0.7069]], "relaxed_in": "r²SCAN+rVV10", "starting_structure": "a measured one from the Crystallography Open Database"}, "ground_state": {"method": "r²SCAN+rVV10", "program": "dft", "energy_above_hull_meV_per_atom": 220, "band_gap_eV": 2.18, "band_gap_with_spin_orbit_eV": 2.14, "magnetic_order": "none"}, "notes_on_the_results": {"notes": ["With 2% less and more volume (steps of 0.02 in ln V), and the shape and atoms relaxed, the pressure changes by +0.19 and −0.17 GPa, which is a bulk modulus of 8.9 GPa. Each 1% of volume changes a by 0.14%, b by 0.44% and c by 0.70%, and the angles too.", "The r²SCAN+rVV10 gap changes by −37 meV when squeezed and by +35 meV when stretched, so dE/d ln V is 1.82 eV and dE/dP is −204.2 meV per GPa.", "The least direct gap changes by −40 meV when squeezed and by +38 meV when stretched, so its dE/d ln V is 1.95 eV and its dE/dP is −218.6 meV per GPa.", "Its elastic constants didn't settle whether the structure is mechanically stable, and these results are for it with its symmetry kept."]}, "run_times": {"this_property": ["r²SCAN+rVV10 relaxation in a fixed cell, 9 runs (70 atoms, 48 k-points): from 28 s (1 step) to 1.9 min (10 steps) on 16 vCPUs (AMD EPYC), summing to 13 min.", "r²SCAN+rVV10 single point with band energies, 3 runs (70 atoms, 18 k-points, bands at 36 k-points): 20 to 30 s each on 16 vCPUs (AMD EPYC), summing to 76 s.", "Together these used 3.7 vCPU-hours."]}}